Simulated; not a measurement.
{"formula": "BaZr0.7Si0.3(PO4)2", "space_group": "C2/m", "property": "random alloy", "of": {"alloy": "BaZr1-xSix(PO4)2", "x": 0.3}, "method": {"name": "r²SCAN on a special quasirandom cell of 120 atoms, at 0 K and without the entropy of mixing; the gap is HSE06's without spin–orbit coupling, self-consistent on one k-point, plus what a dense mesh adds in the end members, and with degenerate band edges averaged", "program": "The DFT code, and icet 4.0 for the arrangement"}, "notes": ["A point with no name holds a band edge of an end member, and in the alloy may lie on a valley's slope.", "In our tests two codes' mixing energies differed by up to 1.3 meV per atom, which here would be 0.07 eV in the interaction parameter.", "The cell holds only 3 Si atoms, so it is a rough stand-in for a random alloy, above all for the bowing.", "The distances are means over each shared site's 6 nearest atoms.", "Coordinates of k are in the reciprocal axes of the conventional cell."], "values": {"band_gap_eV": 6.16, "band_gap_with_spin_orbit_eV": 6.16, "gap_type": "indirect", "valence_top_at": "zone-boundary point k = (0, 0, 0.5)", "conduction_bottom_at": "Γ", "least_direct_gap_eV": 6.22, "gaps_to_the_conduction_edge_at_other_points_eV": {"zone-boundary point k = (1, 0, 0)": 6.19, "near k = (0.28, 0, −0.18)": 6.21, "near k = (0.98, 0, −0.36)": 6.28}, "bowing_at_this_x_eV": 1.78, "end_members_gaps_in_this_structure_eV": {"BaZr(PO4)2": 6.17, "BaSi(PO4)2": 7.4}, "mixing_energy_meV_per_atom": 13.1, "interaction_parameter_eV_per_shared_site": 0.751, "formation_energy_eV_per_atom": -2.991, "density_g_per_cm3": 3.87, "volume_Å3_per_atom": 14.27, "volume_above_vegards_law_percent": 0.2, "mean_nearest_neighbour_distances_Å": {"Zr–O": 2.07, "Si–O": 1.79}}, "structure": {"cell": {"a": 8.377, "b": 5.212, "c": 7.864, "beta": 93.88}, "sites": [["Ba", "2a", 0, 0, 0], [{"Zr": 0.7, "Si": 0.3}, "2c", 0, 0, 0.5], ["P", "4i", 0.3645, 0, 0.7098], ["O", "4i", 0.2258, 0, 0.5745], ["O", "4i", 0.315, 0, 0.8905], ["O", "8j", 0.0318, 0.2601, 0.3181]], "relaxed_in": "r²SCAN", "starting_structure": "one between the relaxed BaZr(PO4)2 and BaSi(PO4)2, both begun in the structure of BaZr(PO4)2, which is a calculated one from the Materials Project"}, "ground_state": {"method": "r²SCAN", "program": "dft", "energy_above_hull_meV_per_atom": 13}, "notes_on_the_results": {"notes": ["The structure is the supercell's average, in BaZr(PO4)2's symmetry, and the atoms lie up to 0.43 Å from its sites. A learned potential took the relaxation's first steps, and DFT finished it.", "The formation energy is relative to bcc Ba, diamond Si, ω-Zr (lower in r²SCAN than its usual form), black P (measured enthalpies usually start from red P or else from white P, which lies higher) and O₂ molecules."], "on_the_method": {"known_error": "In our tests on 19 crystals other than halides to which it gave over 6 eV, HSE06 missed the measured gap, mostly an edge of absorption, by 0.65 eV on average, and was usually too narrow."}}, "run_times": {"this_property": ["r²SCAN single point, 2 runs (12 atoms): 17 s (48 k-points, spin-polarised) and 25 s (240 k-points) on 4 vCPUs (AMD EPYC).", "r²SCAN relaxation (12 atoms, 48 k-points, 6 steps): 15 s on 4 vCPUs (AMD EPYC).", "r²SCAN single point with band energies (12 atoms, 48 k-points, bands at 106 k-points): 8 s on 16 vCPUs (AMD EPYC).", "r²SCAN single point with band energies, 2 runs (12 atoms, 48 k-points): 11 s (bands at 11 k-points) and 13 s (bands at 32 k-points) on 4 vCPUs (AMD EPYC).", "The learned potential PET-MAD, first guess at the structure, which DFT may not use (12 atoms): 9 s on 4 vCPUs (AMD EPYC).", "r²SCAN single point, 5 runs (12 atoms): from 5 s (80 k-points) to 8 s (256 k-points) on 4 vCPUs (AMD EPYC), summing to 30 s.", "r²SCAN relaxation, 2 runs (12 atoms): 5 s (64 k-points, 5 steps) and 6 s (48 k-points, 7 steps) on 4 vCPUs (AMD EPYC).", "r²SCAN relaxation (120 atoms, 2×2×2 k-mesh, 5 steps): 64 s on 16 vCPUs (Intel Xeon).", "r²SCAN single point with band energies, 2 runs: 8 s (12 atoms, 64 k-points, bands at 125 k-points) and 31 s (120 atoms, 1 k-point, bands at 5 k-points) on 16 vCPUs (Intel Xeon).", "r²SCAN single point with band energies, 3 runs (12 atoms): from 3 s (10 k-points, bands at 5 k-points) to 5 s (64 k-points, bands at 20 k-points) on 4 vCPUs (AMD EPYC), summing to 11 s.", "The learned potential PET-MAD, relaxations of the shaken end members, with the choice of their supercell (120 atoms): 82 s on 4 vCPUs (AMD EPYC).", "HSE06 single point with band energies, 4 runs (12 atoms, bands at 5 k-points): from 6 s (30 k-points) to 25 s (10 k-points) on 16 vCPUs, summing to 60 s.", "icet and the learned potential PET-MAD, search for a special quasirandom structure, and its relaxation to start DFT from (120 atoms): 77 s on 4 vCPUs (AMD EPYC).", "r²SCAN+SOC single point with band energies, 2 runs (12 atoms, 10 k-points, bands at 5 k-points): 6 to 7 s each on 4 vCPUs (AMD EPYC).", "HSE06 single point with unfolded bands (120 atoms, 1 k-point, bands at 5 k-points): 40 min on 16 vCPUs (Intel Xeon).", "Together these used 12 vCPU-hours.", "Its runs, timed or not, include those on its pure end members."]}}